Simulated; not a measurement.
{"formula": "Y2CrFe", "space_group": "R3m", "property": "plasma frequency and Fermi velocity", "method": {"name": "r²SCAN", "program": "The DFT code and BoltzTraP2 26.3.1", "known_error": "In our tests on 28 metals, its plasma frequencies missed the measured ones by 13% in the median and were mostly too high, most of all in the magnets Fe and FeSn, at 1.7 and 2.6 times the measured."}, "notes": ["BoltzTraP2 interpolated the bands from 786 irreducible k-points. The sums over the Fermi surface are at 300 K, without spin–orbit coupling. The plasma frequency is Drude's, unscreened. All electrons are taken to have one mean free path λ, which isn't calculated. Correlations that make electrons heavier are left out.", "These are the figures of the magnetic order that is given, and can change much with that order.", "The remaining notes are on the crystal's structure and ground state.", "r²SCAN puts the magnetic metals Cr, Fe and Co too low in energy beside many of their compounds, so one that has been made can seem unstable, most of all where that element is among its competing phases.", "r²SCAN can give a metal moments that are too large, or that the real one lacks, and can choose the wrong order."], "caution": "The crystal's structure or ground state is in some doubt; see the notes after the results.", "values": {"plasma_frequency_eV": 2.03, "rms_fermi_velocity_1e5_m_per_s": 2.11, "resistivity_times_mean_free_path_1e-16_ohm_m2": 28.0, "lowest_plasma_frequency_eV": 0.42, "highest_plasma_frequency_eV": 2.47, "resistivity_times_mean_free_path_along_best_axis_1e-16_ohm_m2": 19.1, "resistivity_times_mean_free_path_along_worst_axis_1e-16_ohm_m2": 451}, "structure": {"cell": {"a": 3.938, "c": 21.709}, "sites": [["Y", "3a", 0, 0, 0], ["Y", "3a", 0, 0, 0.1954], ["Cr", "3a", 0, 0, 0.4269], ["Fe", "3a", 0, 0, 0.7733]], "relaxed_in": "r²SCAN", "starting_structure": "a calculated one from the Alexandria database"}, "ground_state": {"method": "r²SCAN", "program": "dft", "energy_above_hull_meV_per_atom": 227, "magnetic_order": "antiferromagnetic", "kind_of_order_is_decided_in_this_method": false}, "notes_on_the_results": {"notes": ["The plasma frequency is 2.47 eV in the ab plane and 0.42 along c, with a root mean square of 2.03. On their own k-mesh, these sums have 0.86 states per eV and atom at the Fermi level.", "The resistivity times λ is 19.1 × 10⁻¹⁶ Ω m² in the ab plane and 451 along c, with a harmonic mean of 28.0.", "The remaining notes are on the crystal's structure and ground state.", "The magnetic order is undecided, since the lowest states are too close to rank with confidence."]}, "run_times": {"this_property": ["r²SCAN single point with band energies, 7 runs (8 atoms, 1,323 k-points, spin-polarised): from 48 s (bands at 49 k-points) to 91 s (bands at 299 k-points) on 16 vCPUs, summing to 7.6 min.", "BoltzTraP2, band interpolation and Boltzmann transport, 4 runs (8 atoms, 10 bands): from 3 s (49 irreducible k-points) to 5 s (786 irreducible k-points) on 4 vCPUs (AMD EPYC), summing to 17 s.", "Together these used 2.0 vCPU-hours."]}}